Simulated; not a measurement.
{"formula": "MnFe3Al2", "space_group": "Cmmm", "property": "surface energy and work function", "of": {"face": "(0 0 1)", "terminations": ["MnAl2, with 3 Fe at 1.90 Å beneath it as cut", "3 Fe, with MnAl2 at 1.90 Å beneath it as cut"]}, "method": {"name": "r²SCAN on a slab", "program": "dft", "known_error": "In our r²SCAN tests on four faces of Fe and Ni, work functions were 0.25 to 1.0 eV too low, and Fe's mean surface energy matched measurement; other magnets' are untested."}, "notes": ["The slab was started in the crystal's magnetic order, and no other was tried at the face.", "The surface stress is rough: in our test on one face of a metal, it went from 0.8 to 1.9 N/m with the mesh and the thickness.", "The moments are sizes, for each element's outermost atoms, however deep those lie. Each is within a sphere whose radius is about 0.4 of its atom's shortest bond, so a change in that bond at the face changes the value by that alone.", "The cut breaks 39.9 Fe–Al (2.57 to 2.75 Å) and 20.0 Mn–Fe (2.57 to 2.71 Å) bonds per nm², for the two new faces together.", "The slab's two sides differ, so its energy and stress are their means, and any pair of numbers is in the order of the terminations.", "The slab is bare and stoichiometric. A learned potential (PET-OMat) chose its cut and starting positions, from which r²SCAN relaxed it, with its middle held. A reconstruction may have been missed, and no other thickness was tried.", "The remaining notes are on the crystal's structure and ground state.", "r²SCAN puts the magnetic metals Cr, Fe and Co too low in energy beside many of their compounds, so one that has been made can seem unstable, most of all where that element is among its competing phases.", "r²SCAN can give a metal moments that are too large, or that the real one lacks, and can choose the wrong order."], "caution": "The crystal's structure or ground state is in some doubt; see the notes after the results.", "structure": {"cell": {"a": 3.451, "b": 11.605, "c": 3.796}, "sites": [["Mn", "2a", 0, 0, 0], ["Fe", "2c", 0.5, 0, 0.5], ["Fe", "4j", 0, 0.1669, 0.5], ["Al", "4i", 0, 0.3385, 0]], "relaxed_in": "r²SCAN", "starting_structure": "a calculated one from the Alexandria database", "slab": {"atoms": 24, "thickness_A": 15.2, "surface_cell": {"a": 3.45, "b": 6.05, "gamma": 73.4}}}, "values": {"mean_surface_energy_J_per_m2": 2.22, "work_function_eV": [4.61, 4.58], "mean_tensile_surface_stress_averaged_over_directions_N_per_m": 1.3, "outer_atoms_move_out_from_slab_middle_A": [{"Mn": 0.07, "Al": -0.04}, {"Fe": -0.05}], "moment_within_spheres_of_topmost_atoms_μB": [{"Mn": 3.58, "Fe": 2.53}, {"Mn": 3.11, "Fe": 2.99}], "their_moment_within_spheres_in_the_crystal_μB": [{"Mn": 3.11, "Fe": 2.57}, {"Mn": 3.11, "Fe": 2.57}]}, "ground_state": {"method": "r²SCAN", "program": "dft", "energy_above_hull_meV_per_atom": 66, "magnetic_order": "ferromagnetic"}, "notes_on_the_results": {"notes": ["The remaining notes are on the crystal's structure and ground state.", "The crystal's relaxation moved far from the starting structure."]}, "run_times": {"this_property": ["The learned potential PET-OMat, first guess at the structure, which DFT may not use (6 atoms): 13 s on 4 vCPUs (AMD EPYC).", "The learned potential PET-OMat, screening and relaxations of candidate slabs, 3 runs (at most 96 atoms): from 37 s (1 face) to 3.3 min (14 faces) on 16 vCPUs, summing to 4.6 min.", "r²SCAN relaxation in a fixed cell (18 atoms, 110 k-points, spin-polarised, cell with vacuum, 5 steps): 4 s on one H100 GPU.", "r²SCAN relaxation in a fixed cell, 3 runs (spin-polarised, cell with vacuum): from 79 s (24 atoms, 66 k-points, 5 steps) to 2.4 min (48 atoms, 36 k-points, 6 steps) on 16 vCPUs (AMD EPYC), summing to 5.1 min.", "r²SCAN single point, 2 runs (spin-polarised): 92 s (18 atoms, 240 k-points, cell with vacuum) and 92 s (6 atoms, 2,880 k-points) on 4 vCPUs (Intel Xeon 6975P-C).", "r²SCAN single point, 6 runs (spin-polarised): from 26 s (6 atoms, 2,592 k-points) to 1.8 min (24 atoms, 144 k-points, cell with vacuum) on 16 vCPUs (AMD EPYC), summing to 6.3 min.", "Together these used 4.5 vCPU-hours and 4 s of an H100.", "These runs were for 4 cuts of its faces together."]}}